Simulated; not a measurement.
{"formula": "CaMnGe2", "space_group": "P2_1/m", "property": "plasma frequency and Fermi velocity", "method": {"name": "r²SCAN", "program": "The DFT code and BoltzTraP2 26.3.1", "known_error": "In our tests on 28 metals, its plasma frequencies missed the measured ones by 13% in the median and were mostly too high, most of all in the magnets Fe and FeSn, at 1.7 and 2.6 times the measured."}, "notes": ["BoltzTraP2 interpolated the bands from 481 irreducible k-points. The sums over the Fermi surface are at 300 K, without spin–orbit coupling. The plasma frequency is Drude's, unscreened. All electrons are taken to have one mean free path λ, which isn't calculated. Correlations that make electrons heavier are left out.", "These are the figures of the magnetic order that is given, and can change much with that order.", "The remaining notes are on the crystal's structure and ground state.", "r²SCAN can give a metal moments that are too large, or that the real one lacks, and can choose the wrong order."], "values": {"plasma_frequency_eV": 2.24, "rms_fermi_velocity_1e5_m_per_s": 3.17, "resistivity_times_mean_free_path_1e-16_ohm_m2": 33.2, "lowest_plasma_frequency_eV": 1.29, "highest_plasma_frequency_eV": 3.15, "resistivity_times_mean_free_path_along_best_axis_1e-16_ohm_m2": 17.1, "resistivity_times_mean_free_path_along_worst_axis_1e-16_ohm_m2": 93.3}, "structure": {"cell": {"a": 4.744, "b": 3.957, "c": 8.761, "beta": 98.91}, "sites": [["Ca", "2e", 0.0599, 0.25, 0.1899], ["Mn", "2e", 0.3824, 0.25, 0.6206], ["Ge", "2e", 0.4624, 0.25, 0.9119], ["Ge", "2e", 0.8488, 0.25, 0.5389]], "relaxed_in": "r²SCAN", "starting_structure": "a calculated one from the Alexandria database"}, "ground_state": {"method": "r²SCAN", "program": "dft", "energy_above_hull_meV_per_atom": 98, "magnetic_order": "antiferromagnetic"}, "notes_on_the_results": {"notes": ["The plasma frequency is 3.15 eV along b, 1.87 at 23° from a and 1.29 at 2° from [101], with a root mean square of 2.24. On their own k-mesh, these sums have 0.39 states per eV and atom at the Fermi level.", "The resistivity times λ is 17.1 × 10⁻¹⁶ Ω m² along b, 47.4 at 26° from a and 93.3 at 4° from [101], with a harmonic mean of 33.2."]}, "run_times": {"this_property": ["r²SCAN single point with band energies, 5 runs (16 atoms, 288 k-points, spin-polarised): from 73 s (bands at 320 k-points) to 2.5 min (bands at 481 k-points) on 16 vCPUs, summing to 8.6 min.", "BoltzTraP2, band interpolation and Boltzmann transport, 3 runs (16 atoms, 16 bands): from 3 s (72 irreducible k-points) to 4 s (481 irreducible k-points) on 4 vCPUs (Intel Xeon), summing to 10 s.", "Together these used 2.3 vCPU-hours."]}}